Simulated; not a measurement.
{"formula": "Ag6Ge2O7", "space_group": "P2_1", "property": "spin–orbit splittings at the band edges", "method": {"name": "r²SCAN with spin–orbit coupling", "program": "dft", "known_error": "In our tests on 11 semiconductors with no atom heavier than tellurium, r²SCAN's split-off energies were typically 5% under the measured ones (in Carrier and Wei, arXiv:cond-mat/0403409), while its gaps are usually too narrow, and its spin splittings have had only one test against measurement (Sakano et al., arXiv:1205.3005)."}, "notes": ["The bands, and so the gap, were made self-consistent with spin–orbit coupling, with no atom moved.", "Coordinates of k are in the reciprocal axes of the conventional cell.", "The remaining notes are on the crystal's structure and ground state.", "r²SCAN puts Cu's and Ag's filled d levels too high, so such a compound's gap is typically 0.8 to 1.5 eV too narrow, and can close."], "structure": {"cell": {"a": 5.397, "b": 10.104, "c": 15.996, "beta": 89.58}, "sites": [["Ag", "2a", 0.1785, 0, 0.4241], ["Ag", "2a", 0.2716, 0.8096, 0.5844], ["Ag", "2a", 0.2798, 0.5068, 0.178], ["Ag", "2a", 0.2787, 0.0493, 0.2055], ["Ag", "2a", 0.2582, 0.3035, 0.8479], ["Ag", "2a", 0.2795, 0.0194, 0.9234], ["Ag", "2a", 0.2974, 0.8484, 0.0734], ["Ag", "2a", 0.2802, 0.0207, 0.6958], ["Ag", "2a", 0.3023, 0.2921, 0.0511], ["Ag", "2a", 0.2981, 0.3018, 0.3123], ["Ag", "2a", 0.2982, 0.2495, 0.5143], ["Ag", "2a", 0.3089, 0.5159, 0.6735], ["Ge", "2a", 0.2234, 0.7596, 0.8045], ["Ge", "2a", 0.2294, 0.5756, 0.9702], ["Ge", "2a", 0.2446, 0.5551, 0.4351], ["Ge", "2a", 0.289, 0.772, 0.2957], ["O", "2a", 0.0825, 0.8715, 0.2412], ["O", "2a", 0.0907, 0.677, 0.8917], ["O", "2a", 0.107, 0.6891, 0.7137], ["O", "2a", 0.1165, 0.6455, 0.3494], ["O", "2a", 0.1221, 0.6177, 0.528], ["O", "2a", 0.1118, 0.4155, 0.9554], ["O", "2a", 0.1348, 0.6399, 0.0662], ["O", "2a", 0.1286, 0.9262, 0.8119], ["O", "2a", 0.1431, 0.3902, 0.4236], ["O", "2a", 0.4308, 0.0596, 0.5683], ["O", "2a", 0.447, 0.8631, 0.3742], ["O", "2a", 0.4455, 0.0708, 0.0427], ["O", "2a", 0.4497, 0.2494, 0.1895], ["O", "2a", 0.5008, 0.6879, 0.2311]], "relaxed_in": "r²SCAN", "starting_structure": "a calculated one from the Materials Project"}, "values": {"r²SCAN_gap_without_the_coupling_eV": 0.28, "r²SCAN_gap_with_the_coupling_eV": 0.26, "valence_top_at": "near k = (0.42, 0, 0.42)", "conduction_bottom_at": "Γ", "valence_spin_splitting_meV": 8, "valence_spin_splitting_coefficient_α_eV_Å": "under 0.05", "conduction_spin_splitting_meV": 0, "conduction_spin_splitting_coefficient_α_eV_Å": "under 0.05"}, "ground_state": {"method": "r²SCAN", "program": "dft", "energy_above_hull_meV_per_atom": 17, "magnetic_order": "none"}, "notes_on_the_results": {"notes": ["Without the coupling, neither edge is a threefold level that lies clear of the other bands, so no split-off energy is given.", "Spins at the valence edge: the band's two branches lie 8.3 meV apart. The edge lies 0.102 Å⁻¹ from the zone-boundary point k = (0.5, 0, 0.5), where time reversal makes them meet, and 5.7 meV higher than the band there. Near that point they have no splitting that is linear in k, or one with a coefficient under 0.05 eV Å. The fit gives about 0.036, which is too small to be resolved here.", "Spins at the conduction edge: the band's two branches lie within 1 meV of each other. Near Γ they have no splitting that is linear in k, or one with a coefficient under 0.05 eV Å. The fit gives about 0.036, which is too small to be resolved here."]}, "run_times": {"this_property": ["r²SCAN+SOC single point with band energies (60 atoms, 20 k-points, with a search for the band edges over many further k-points): 15 min on 16 vCPUs (AMD EPYC)."]}}